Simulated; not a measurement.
{"formula": "ZnCoIrO6", "space_group": "P-31c", "property": "Bader charges", "method": {"name": "r²SCAN+U (U = 2.3 eV on Co), with Bader's analysis of the density", "program": "our DFT code", "known_error": "In our tests on over 100 crystals, our DFT code's and VASP's mean charges of an element differed by 0.01 e in the median, and by about 0.3 e at most, in perchlorates, where our DFT code's match a calculation with all the electrons."}, "notes": ["A Bader charge is not an oxidation state: in a salt it's usually smaller, and in an alloy it also counts how the atoms share the space.", "Our own script averages the atoms' charges, and gives any maximum of the density on a bond between two like atoms of a non-metal or metalloid to those atoms.", "Electrons between the atoms, as in an electride, count as an atom's unless the density has a maximum there.", "The values leave out spin–orbit coupling.", "The remaining notes are on the crystal's structure and ground state.", "The magnetic orders were compared without spin–orbit coupling, which is strong on Ir, and can change which is lowest.", "r²SCAN+U can choose the wrong magnetic order, or give one to a crystal that really has none."], "caution": "The crystal's structure or ground state is in some doubt; see the notes after the results.", "values": {"mean_charges_e": {"Zn": 1.47, "Co": 1.57, "Ir": 2.34, "O": -0.89}, "mean_basin_volumes_Å3": {"Zn": 8.8, "Co": 6.9, "Ir": 10.2, "O": 10.9}}, "structure": {"cell": {"a": 4.916, "c": 8.726}, "sites": [["Zn", "2b", 0, 0, 0], ["Co", "2c", "1/3", "2/3", 0.25], ["Ir", "2d", "2/3", "1/3", 0.25], ["O", "12i", 0.0038, 0.358, 0.132]], "relaxed_in": "r²SCAN+U (U = 2.3 eV on Co)", "starting_structure": "a calculated one from the Alexandria database"}, "ground_state": {"method": "r²SCAN+U", "program": "our DFT code", "energy_above_hull_meV_per_atom": 133, "magnetic_order": "antiferromagnetic"}, "notes_on_the_results": {"notes": ["The remaining notes are on the crystal's structure and ground state.", "In its magnetic order, a distortion strains the crystal by up to 0.3% and shifts atoms by up to 0.02 Å, which is averaged out in the structure that is given.", "The crystal comes out as a metal with its U, which suits insulators: a U favours moments, and an order of charges or orbitals that would open a gap can be missed."]}, "run_times": {"this_property": ["Our DFT code, r²SCAN+U single point with Bader charges (36 atoms, 224 k-points, spin-polarised): 1.8 min on 16 vCPUs (AMD EPYC)."]}}